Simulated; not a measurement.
{"formula": "Ba9Sn3N2", "space_group": "P-3m1", "property": "phonon spectrum", "method": {"name": "harmonic phonons by finite displacements in r²SCAN", "program": "Our DFT code for the forces and phonopy 4.13 for the interpolation, with our own scripts for the force constants and sums", "known_error": "In our tests of r²SCAN, 11 of 136 crystals with a measured structure had an imaginary mode, and in 7 crystals whose lowest mode was at 20i to 73i cm⁻¹, VASP's lay within 9 cm⁻¹ of it."}, "notes": ["The force constants are from frozen waves at 4 distinct wavevectors, on a superlattice that is at least 15 Å across. The softest waves were calculated again with more k-points.", "The electrons are smeared by 0.15 eV, which weakens any anomaly that comes from the Fermi surface.", "The zone's boundary is listed only where a wave doubles the cell.", "In a metal an imaginary mode can depend on the functional: in our test on a compound without moments, one of about 70i cm⁻¹ in r²SCAN was a real 75 in PBEsol.", "The k-points can move a metal's low modes far: in our tests a denser mesh raised one by half in one metal, and made a large imaginary one real in another.", "The dispersion's lines are in the reciprocal axes of the conventional cell, and run from Γ up to the wave that doubles the primitive cell. A point with * is interpolated, which is least sure for the lowest branches, and can make a real mode imaginary.", "A negative frequency is an imaginary one.", "The values leave out spin–orbit coupling."], "caution": "Some of these results are doubtful; see the notes after them.", "values": {"has_imaginary_modes": true, "most_imaginary_frequency_cm-1": -21, "most_imaginary_at": "A", "highest_frequency_cm-1": 347, "optical_frequencies_at_gamma_cm-1": [-11, -2, -2, 28, 29, 29, 38, 38, 40, 60, 60, 60, 62, 62, 65, 65, 67, 67, 70, 70, 74, 74, 81, 86, 86, 89, 89, 89, 108, 108, 110, 125, 136, 273, 284, 284, 327, 327, 340], "frequencies_at_zone_boundary_cm-1": {"A": [-21, -21, -19, 21, 21, 30, 30, 35, 37, 43, 46, 46, 57, 58, 58, 58, 58, 65, 65, 66, 67, 67, 69, 69, 72, 85, 89, 90, 90, 101, 101, 102, 102, 108, 123, 141, 270, 278, 278, 332, 332, 347], "M": [-11, 27, 29, 32, 33, 33, 35, 47, 53, 55, 57, 57, 57, 61, 62, 64, 64, 65, 66, 69, 69, 71, 72, 72, 76, 76, 80, 91, 91, 95, 97, 99, 100, 106, 124, 128, 259, 284, 291, 315, 322, 331], "L": [8, 28, 30, 31, 32, 35, 37, 37, 48, 50, 51, 61, 63, 64, 64, 65, 67, 67, 67, 70, 70, 71, 72, 75, 76, 76, 80, 90, 90, 91, 94, 100, 102, 103, 123, 131, 263, 286, 288, 320, 325, 336]}, "dispersion_cm-1": {"(ζ, 0, 0)": {"ζ = 0": [-11, -2, -2, 0, 0, 0, 28, 29, 29, 38, 38, 40, 60, 60, 60, 62, 62, 65, 65, 67, 67, 70, 70, 74, 74, 81, 86, 86, 89, 89, 89, 108, 108, 110, 125, 136, 273, 284, 284, 327, 327, 340], "ζ = 1/4*": [-9, 17, 20, 20, 26, 32, 34, 36, 39, 42, 44, 47, 61, 61, 63, 63, 64, 65, 68, 69, 70, 71, 72, 73, 75, 79, 82, 84, 90, 91, 94, 105, 106, 108, 124, 133, 269, 280, 284, 325, 325, 336], "ζ = 1/2": [-11, 27, 29, 32, 33, 33, 35, 47, 53, 55, 57, 57, 57, 61, 62, 64, 64, 65, 66, 69, 69, 71, 72, 72, 76, 76, 80, 91, 91, 95, 97, 99, 100, 106, 124, 128, 259, 284, 291, 315, 322, 331]}, "(ζ, ζ, 0)": {"ζ = 0": [-11, -2, -2, 0, 0, 0, 28, 29, 29, 38, 38, 40, 60, 60, 60, 62, 62, 65, 65, 67, 67, 70, 70, 74, 74, 81, 86, 86, 89, 89, 89, 108, 108, 110, 125, 136, 273, 284, 284, 327, 327, 340], "ζ = 1/3*": [19, 22, 22, 38, 38, 42, 43, 50, 50, 54, 54, 54, 57, 59, 59, 66, 66, 67, 70, 70, 71, 71, 71, 72, 72, 82, 82, 85, 90, 90, 100, 101, 101, 104, 125, 125, 277, 277, 293, 303, 325, 325], "ζ = 1/2": [-11, 27, 29, 32, 33, 33, 35, 47, 53, 55, 57, 57, 57, 61, 62, 64, 64, 65, 66, 69, 69, 71, 72, 72, 76, 76, 80, 91, 91, 95, 97, 99, 100, 106, 124, 128, 259, 284, 291, 315, 322, 331]}, "(0, 0, ζ)": {"ζ = 0": [-11, -2, -2, 0, 0, 0, 28, 29, 29, 38, 38, 40, 60, 60, 60, 62, 62, 65, 65, 67, 67, 70, 70, 74, 74, 81, 86, 86, 89, 89, 89, 108, 108, 110, 125, 136, 273, 284, 284, 327, 327, 340], "ζ = 1/4*": [-16, -16, -16, 14, 14, 27, 30, 30, 31, 39, 42, 42, 60, 60, 62, 62, 64, 64, 65, 66, 67, 67, 69, 71, 71, 83, 88, 88, 88, 94, 94, 107, 107, 109, 124, 139, 272, 281, 281, 330, 330, 344], "ζ = 1/2": [-21, -21, -19, 21, 21, 30, 30, 35, 37, 43, 46, 46, 57, 58, 58, 58, 58, 65, 65, 66, 67, 67, 69, 69, 72, 85, 89, 90, 90, 101, 101, 102, 102, 108, 123, 141, 270, 278, 278, 332, 332, 347]}}, "density_of_states": {"bin_width_cm-1": 20, "percent_of_modes": [3, 13, 13, 31, 13, 6, 5, 0, 0, 0, 0, 0, 0, 4, 3, 1, 6, 0], "percent_imaginary": 1.6}, "mean_frequency_cm-1": null, "zero_point_energy_meV_per_atom": null, "vibrational_entropy_J_per_K_mol_atoms": null, "isochoric_heat_capacity_J_per_K_mol_atoms": null}, "structure": {"cell": {"a": 7.828, "c": 9.646}, "sites": [["Ba", "3e", 0.5, 0, 0], ["Ba", "6i", 0.1748, 0.8252, 0.3229], ["Sn", "1a", 0, 0, 0], ["Sn", "2d", "1/3", "2/3", 0.665], ["N", "2d", "1/3", "2/3", 0.1831]], "relaxed_in": "r²SCAN", "starting_structure": "a calculated one from the Alexandria database"}, "ground_state": {"method": "r²SCAN", "program": "our DFT code", "energy_above_hull_meV_per_atom": 0, "magnetic_order": "none"}, "notes_on_the_results": {"notes": ["There are imaginary modes at 3 of the 4 wavevectors that were calculated. The lowest calculated mode is 21i cm⁻¹ at A. It has 100% of its kinetic energy on Ba. Ba moves furthest. So the crystal, as calculated, would probably distort at 0 K, unless zero-point motion prevents it. Heat can make such a structure stable, which harmonic phonons can't show.", "The sums over the modes don't count as values, since they need every mode to be real. With every imaginary mode, which is 1.6% of all, taken as a real one of the same size, the sums over the zone give a mean frequency of 100 cm⁻¹, a zero-point energy of 18.6 meV per atom, and at 298 K an entropy of 51.1 and a heat capacity of 24.2 J/(K·mol of atoms). The lowest gap in the spectrum runs from 110 to 121 cm⁻¹.", "It's calculated as a metal, without LO–TO splitting, so if the real crystal has a gap, the top of each band of modes may be too low.", "The remaining notes are on the crystal's structure and ground state.", "The ground state's bands, in r²SCAN, touch or overlap only slightly, and that functional can close a real gap."]}, "run_times": {"this_property": ["Our DFT code, r²SCAN single point (14 atoms, 144 k-points): 32 s on 4 vCPUs (AMD EPYC).", "Our DFT code, r²SCAN single point, 95 runs: from 17 s (14 atoms, 288 k-points) to 2.5 min (28 atoms, 144 k-points) on 16 vCPUs (AMD EPYC), summing to 2.0 h.", "phonopy, phonon spectrum and thermal properties from given force constants (14 atoms): 2 s on 4 vCPUs (AMD EPYC).", "phonopy, phonon density of states from given force constants (14 atoms): 2 s on 4 vCPUs (AMD EPYC).", "phonopy, phonon dispersion from given force constants (14 atoms): 2 s on 4 vCPUs (AMD EPYC).", "Together these used 32 vCPU-hours."]}}